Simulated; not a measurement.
{"formula": "RbMgAuS2", "space_group": "Cmme", "property": "orbital make-up of the electronic states", "method": {"name": "r²SCAN+rVV10, with Löwdin's projections of the states", "program": "our DFT code", "known_error": "In our tests on 61 crystals, our DFT code and VASP agreed within 0.05 eV on a centre and 1 point on a share nine times in ten, but another choice of orbitals often changes a share by 10 to 60% of itself, and typically moves a centre by 0.1 eV, or by 0.3 for an early metal's d and 0.7 for a metal's p."}, "notes": ["Our DFT code projects the states on free atoms' orbitals, made orthogonal by Löwdin's method, and our own script averages over energy, so counts and shares are approximate.", "A shell's centre is the mean energy of the middle 80% of its filled states, over all its element's atoms, and its marks are the means around their 10% and 90% points. Its count includes its share of the bonds, so a formally empty shell has one too.", "Energies are from the valence-band top, and states are counted down to −12 eV, or −17 for Rb 4p and S 3p. A shell may have gaps between its marks, so its centre is a mean and needn't be a level. Weight in a distant band can pull a mark far out, and the centre too.", "The shares of the highest filled and the lowest empty state are means over any states that are degenerate with them. Those within 0.3 eV can differ, since a flatter band nearby can outweigh that state.", "These states are calculated without spin–orbit coupling, which would split Au 5d and Rb 4p.", "The remaining notes are on the crystal's structure and ground state.", "The gap in r²SCAN+rVV10 is typically 20 to 30% too narrow, by our tests.", "With spin–orbit coupling a gap in r²SCAN+rVV10 is usually too narrow, so it needn't be nearer the real one than the gap without."], "caution": "Some of these results are doubtful; see the notes after them.", "values": {"filled_shells": {"Rb 4p": {"electrons_per_atom": 6.0, "centre_eV": -10.89, "lower_mark_eV": -11.0, "upper_mark_eV": -10.8}, "Au 5d": {"electrons_per_atom": 9.6, "centre_eV": -3.3, "lower_mark_eV": -4.8, "upper_mark_eV": -1.3}, "S 3p": {"electrons_per_atom": 5.2, "centre_eV": -2.39, "lower_mark_eV": -4.8, "upper_mark_eV": -0.8}}, "shares_within_0.3_eV_of_the_valence_band_top_percent": {"Au 5d": 49, "S 3p": 29, "the rest": 22}, "shares_within_0.3_eV_of_the_conduction_band_bottom_percent": {"S 3p": 6, "Au 5d": 1, "the rest": 93}, "shares_of_the_highest_filled_state_percent": {"Au 5d": 50, "S 3p": 25, "the rest": 24}, "shares_of_the_lowest_empty_state_percent": {"S 3p": 5, "the rest": 95}}, "structure": {"cell": {"a": 6.29, "b": 13.728, "c": 5.797}, "sites": [["Rb", "4g", 0, 0.25, 0.2798], ["Mg", "4a", 0.25, 0, 0], ["Au", "4d", 0, 0, 0.5], ["S", "8m", 0, 0.1116, 0.8014]], "relaxed_in": "r²SCAN+rVV10", "starting_structure": "a calculated one, made by putting other elements into a structure from the Materials Project or the Crystallography Open Database and relaxing it with the learned potential PET-OMat"}, "ground_state": {"method": "r²SCAN+rVV10", "program": "our DFT code", "energy_above_hull_meV_per_atom": 15, "magnetic_order": "none"}, "notes_on_the_results": {"notes": ["The highest energy at which Rb 4p holds most of the states is −10.75 eV, and the next band begins 5.40 eV above that.", "The rest of the states lies in shells that aren't named, such as most elements' outer s, or in no orbital, as between the atoms. At the conduction-band bottom it is so large that the named shells are a poor description. Most metals' empty p shells aren't projected on, so their neighbours' counts and shares take in part of that weight."]}, "run_times": {"this_property": ["Our DFT code, r²SCAN+rVV10 single point with density of states (10 atoms, 5×5×5 k-mesh, 10×10×10 k-mesh for the density of states): 37 s on 16 vCPUs (Intel Xeon)."]}}